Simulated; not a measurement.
{"formula": "GdScCCl2", "space_group": "P3m1", "property": "effective masses", "method": {"name": "r²SCAN+rVV10 without spin–orbit coupling or phonons, as the bare bands' conductivity masses, averaged over each edge's carriers at 300 K", "program": "The DFT code and BoltzTraP2 26.3.1", "known_error": "We have no test on magnets, whose masses depend strongly on the functional."}, "notes": ["A carrier's mass is the harmonic mean over directions.", "The distance to the next band is the least at one k-point, among the states within 0.1 eV of the edge.", "A density-of-states mass is that of one band with both spins which would hold as many carriers.", "Spin–orbit coupling on its heavy atoms can change the masses markedly.", "Spin–orbit coupling splits a degenerate valence top, and can make the holes' density-of-states mass lighter.", "The moments are held in their order, which a real crystal may have lost at 300 K. Another order, even of nearly the same energy, can halve or double a heavy mass.", "The remaining notes are on the crystal's structure and ground state.", "r²SCAN+rVV10 can choose the wrong magnetic order, or give one to a crystal that really has none."], "caution": "The crystal's structure or ground state is in some doubt; see the notes after the results.", "values": {"electron_mass_mₑ": 0.53, "electron_masses_by_direction_mₑ": {"in the ab plane": 0.38, "along c": 2.7}, "electron_density_of_states_mass_mₑ": 1.1, "effective_density_of_conduction_states_at_300_K_per_cm3": 2.9e+19, "conduction_bottom_at": "M", "distance_to_the_next_conduction_band_of_its_spin_eV": 3.08, "distance_to_the_conduction_bottom_of_the_other_spin_eV": 0.32, "hole_mass_mₑ": 2.4, "hole_masses_by_direction_mₑ": {"in the ab plane": 1.6, "along c": 36}, "hole_density_of_states_mass_mₑ": 2.9, "effective_density_of_valence_states_at_300_K_per_cm3": 1.2e+20, "valence_top_at": "Γ", "distance_to_the_next_valence_band_of_its_spin_eV": 0.0, "distance_to_the_valence_top_of_the_other_spin_eV": 0.19}, "structure": {"cell": {"a": 3.587, "c": 9.064}, "sites": [["Gd", "1a", 0, 0, 0], ["Sc", "1b", "1/3", "2/3", 0.2874], ["C", "1c", "2/3", "1/3", 0.1521], ["Cl", "1a", 0, 0, 0.463], ["Cl", "1b", "1/3", "2/3", 0.7979]], "relaxed_in": "r²SCAN+rVV10", "starting_structure": "a calculated one from the Open Quantum Materials Database"}, "ground_state": {"method": "r²SCAN+rVV10", "program": "dft", "energy_above_hull_meV_per_atom": 46, "magnetic_order": "ferromagnetic", "kind_of_order_is_decided_in_this_method": false}, "notes_on_the_results": {"notes": ["Two bands of one spin meet at the valence top, to within 5 meV.", "The remaining notes are on the crystal's structure and ground state.", "The magnetic order is undecided, since the lowest states are too close to rank with confidence.", "The gap depends on the order: in r²SCAN+rVV10 and on the same k-points, another state, with opposed spins and no net moment, has a gap that is 0.05 eV wider.", "At its size, the gap in r²SCAN+rVV10 is typically 20 to 40% too narrow, by our tests, and can be under half the real one."]}, "run_times": {"this_property": ["r²SCAN+rVV10 single point with band energies, 6 runs (5 atoms, 576 k-points, spin-polarised): from 7 s (bands at 69 k-points) to 14 s (bands at 320 k-points) on 16 vCPUs, summing to 64 s.", "BoltzTraP2, band interpolation and Boltzmann transport (5 atoms, 6 bands, 716 irreducible k-points): 49 s on 4 vCPUs (AMD EPYC).", "Together these used 20 vCPU-minutes."]}}